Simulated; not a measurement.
{"formula": "La2AgAs", "space_group": "Cmcm", "property": "plasma frequency and Fermi velocity", "method": {"name": "r²SCAN+rVV10", "program": "The DFT code and BoltzTraP2 26.3.1", "known_error": "In our tests on 28 metals, its plasma frequencies missed the measured ones by 13% in the median and were mostly too high, most of all in the magnets Fe and FeSn, at 1.7 and 2.6 times the measured."}, "notes": ["BoltzTraP2 interpolated the bands from 170 irreducible k-points. The sums over the Fermi surface are at 300 K, without spin–orbit coupling. The plasma frequency is Drude's, unscreened. All electrons are taken to have one mean free path λ, which isn't calculated. Correlations that make electrons heavier are left out.", "These are the figures of the magnetic order that is given, and can change much with that order."], "caution": "The crystal's structure or ground state is in some doubt; see the notes after the results.", "values": {"plasma_frequency_eV": 2.38, "rms_fermi_velocity_1e5_m_per_s": 3.63, "resistivity_times_mean_free_path_1e-16_ohm_m2": 33.9, "lowest_plasma_frequency_eV": 1.44, "highest_plasma_frequency_eV": 3.09, "resistivity_times_mean_free_path_along_best_axis_1e-16_ohm_m2": 20.4, "resistivity_times_mean_free_path_along_worst_axis_1e-16_ohm_m2": 82.2, "spin_polarisation_of_current_percent": -29}, "structure": {"cell": {"a": 4.166, "b": 19.439, "c": 5.895}, "sites": [["La", "4c", 0, 0.0785, 0.25], ["La", "4c", 0, 0.302, 0.25], ["Ag", "4c", 0, 0.4613, 0.25], ["As", "4c", 0, 0.6901, 0.25]], "relaxed_in": "r²SCAN+rVV10", "starting_structure": "a calculated one from the Open Quantum Materials Database"}, "ground_state": {"method": "r²SCAN+rVV10", "program": "dft", "energy_above_hull_meV_per_atom": 118, "magnetic_order": "ferromagnetic", "kind_of_order_is_decided_in_this_method": false}, "notes_on_the_results": {"notes": ["The plasma frequency is 3.09 eV along c, 2.33 along a and 1.44 along b, with a root mean square of 2.38.", "The resistivity times λ is 20.4 × 10⁻¹⁶ Ω m² along c, 36.6 along a and 82.2 along b, with a harmonic mean of 33.9.", "The mean plasma frequency is 1.42 eV for the majority spin and 1.92 eV for the minority spin, which add in squares. In these sums the two spins have 0.15 and 0.35 states per eV and atom, with root-mean-square velocities of 3.95 and 3.48 × 10⁵ m/s. With one relaxation time, the current's spin polarisation is 29%, in favour of the minority spin.", "The remaining notes are on the crystal's structure and ground state.", "The magnetic order is undecided, since a rougher run with opposed spins, which are slight within the atomic spheres, ended near or below parallel spins and wasn't followed up. DFT often gives a metal weak moments that the real one lacks, so this one's may not be real."]}, "run_times": {"this_property": ["r²SCAN+rVV10 single point with band energies, 3 runs (8 atoms, 400 k-points, spin-polarised): from 28 s (bands at 68 k-points) to 31 s (bands at 320 k-points) on 16 vCPUs (AMD EPYC), summing to 88 s.", "BoltzTraP2, band interpolation and Boltzmann transport, 2 runs (8 atoms, 10 bands): 3 s (68 irreducible k-points) and 4 s (170 irreducible k-points) on 4 vCPUs (AMD EPYC).", "Together these used 24 vCPU-minutes."]}}